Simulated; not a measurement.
{"formula": "V3RuIr6", "space_group": "P2_1/m", "property": "Bader charges", "method": {"name": "r²SCAN, with Bader's analysis of the density", "program": "our DFT code", "known_error": "In our tests on over 100 crystals, our DFT code's and VASP's mean charges of an element differed by 0.01 e in the median, and by about 0.3 e at most, in perchlorates, where our DFT code's match a calculation with all the electrons."}, "notes": ["Sites are numbered by element in the order of the structure's list, and are given only where an element's atoms differ by 0.05 e or more.", "A Bader charge is not an oxidation state: in a salt it's usually smaller, and in an alloy it also counts how the atoms share the space.", "Our own script averages the atoms' charges, and gives any maximum of the density on a bond between two like atoms of a non-metal or metalloid to those atoms.", "Electrons between the atoms, as in an electride, count as an atom's unless the density has a maximum there.", "The values leave out spin–orbit coupling.", "The remaining notes are on the crystal's structure and ground state.", "r²SCAN can give a metal moments that are too large, or that the real one lacks, and can choose the wrong order."], "caution": "The crystal's structure or ground state is in some doubt; see the notes after the results.", "values": {"mean_charges_e": {"V": 1.29, "Ru": 0.11, "Ir": -0.66}, "charges_of_unlike_sites_e": {"V1": 1.24, "V2": 1.34, "V3": 1.28, "Ir1": -0.68, "Ir2": -0.68, "Ir3": -0.71, "Ir4": -0.45, "Ir5": -0.54, "Ir6": -0.93}, "mean_basin_volumes_Å3": {"V": 8.8, "Ru": 13.2, "Ir": 16.3}}, "structure": {"cell": {"a": 7.201, "b": 4.318, "c": 9.383, "beta": 109.27}, "sites": [["V", "2e", 0.0881, 0.25, 0.2329], ["V", "2e", 0.3012, 0.25, 0.0316], ["V", "2e", 0.6942, 0.25, 0.6306], ["Ru", "2e", 0.9036, 0.25, 0.4338], ["Ir", "2e", 0.0968, 0.25, 0.7318], ["Ir", "2e", 0.2961, 0.25, 0.531], ["Ir", "2e", 0.4948, 0.25, 0.3303], ["Ir", "2e", 0.5005, 0.25, 0.8335], ["Ir", "2e", 0.6997, 0.25, 0.1319], ["Ir", "2e", 0.8921, 0.25, 0.929]], "relaxed_in": "r²SCAN", "starting_structure": "a calculated one from the Alexandria database"}, "ground_state": {"method": "r²SCAN", "program": "our DFT code", "energy_above_hull_meV_per_atom": 30, "magnetic_order": "ferromagnetic", "kind_of_order_is_decided_in_this_method": false}, "notes_on_the_results": {"notes": ["The remaining notes are on the crystal's structure and ground state.", "The magnetic order is undecided, since the lowest states are too close to rank with confidence."]}, "run_times": {"this_property": ["Our DFT code, r²SCAN single point with Bader charges (20 atoms, 320 k-points, spin-polarised): 3.2 min on 16 vCPUs (Intel Xeon)."]}}